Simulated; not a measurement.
{"formula": "Ba2AlTe3O12", "space_group": "R-3m", "property": "Bader charges", "method": {"name": "r²SCAN, with Bader's analysis of the density", "program": "our DFT code", "known_error": "In our tests on over 100 crystals, our DFT code's and VASP's mean charges of an element differed by 0.01 e in the median, and by about 0.3 e at most, in perchlorates, where our DFT code's match a calculation with all the electrons."}, "notes": ["Sites are numbered by element in the order of the structure's list, and are given only where an element's atoms differ by 0.05 e or more.", "A Bader charge is not an oxidation state: in a salt it's usually smaller, and in an alloy it also counts how the atoms share the space.", "Our own script averages the atoms' charges, and gives any maximum of the density on a bond between two like atoms of a non-metal or metalloid to those atoms.", "Electrons between the atoms, as in an electride, count as an atom's unless the density has a maximum there.", "The values leave out spin–orbit coupling."], "caution": "The crystal's structure or ground state is in some doubt; see the notes after the results.", "values": {"mean_charges_e": {"Ba": 1.7, "Al": 2.6, "Te": 3.25, "O": -1.31}, "charges_of_unlike_sites_e": {"O1": -1.35, "O2": -1.27}, "mean_basin_volumes_Å3": {"Ba": 28.1, "Al": 3.2, "Te": 9.3, "O": 14.4}}, "structure": {"cell": {"a": 7.29, "c": 16.944}, "sites": [["Ba", "6c", 0, 0, 0.349], ["Al", "3a", 0, 0, 0], ["Te", "9d", 0.5, 0, 0.5], ["O", "18h", 0.1275, 0.8725, 0.9413], ["O", "18h", 0.1297, 0.8703, 0.1996]], "relaxed_in": "r²SCAN", "starting_structure": "a calculated one from the Alexandria database"}, "ground_state": {"method": "r²SCAN", "program": "our DFT code", "energy_above_hull_meV_per_atom": 111, "magnetic_order": "none"}, "notes_on_the_results": {"notes": ["The remaining notes are on the crystal's structure and ground state.", "The ground state's Fermi level lies about 1.4 eV above a gap of about 1.7 eV, with 1 electron between them for every 18 atoms.", "By the formula's charges, its Te has a partly filled s shell, so in the real crystal those ions may split into two valences and open a gap. In our tests BaBiO₃, SrBiO₃ and BiO₂ were metals with one Bi site, but had gaps in lower forms with two."]}, "run_times": {"this_property": ["Our DFT code, r²SCAN single point with Bader charges (18 atoms, 7×7×7 k-mesh): 21 s on 16 vCPUs (Intel Xeon)."]}}